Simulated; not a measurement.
{"formula": "CaSn2P2", "space_group": "P6_3/mmc", "property": "a calculation that gave no result", "of": {"calculation": "band gap's change with temperature"}, "method": {"name": "the non-adiabatic theory of Allen, Heine and Cardona, with r²SCAN's electrons and harmonic phonons from displaced atoms in a supercell", "program": "VASP 6.6.1, and our DFT code for the ground state and the response to a field"}, "caution": "The crystal's structure or ground state is in some doubt; see the notes after the results.", "structure": {"cell": {"a": 3.918, "c": 21.569}, "sites": [["Ca", "2a", 0, 0, 0], ["Sn", "4f", "1/3", "2/3", 0.1502], ["P", "4f", "1/3", "2/3", 0.5846]], "relaxed_in": "r²SCAN+rVV10", "starting_structure": "a calculated one, made by putting other elements into a structure from the Materials Project or the Crystallography Open Database and relaxing it with the learned potential PET-OMat"}, "ground_state": {"method": "r²SCAN+rVV10", "program": "our DFT code", "energy_above_hull_meV_per_atom": 58, "magnetic_order": "none"}, "notes_on_the_results": {"notes": ["In r²SCAN it has an imaginary phonon, of 2i meV, at Γ, so there are no harmonic vibrations to average over. So soft a mode depends on the functional and the meshes, and needn't mean that the crystal distorts.", "The vibrations are calculated without rVV10, in the cell that was relaxed with it, so this may come from the calculation and not from the crystal.", "The remaining notes are on the crystal's structure and ground state.", "The crystal lies 58 meV per atom above another structure of this formula, one from Alexandria in space group R-3m.", "At its size, the gap in r²SCAN+rVV10 is typically 20 to 40% too narrow, by our tests, and can be under half the real one."]}, "run_times": {"this_calculation": ["Our DFT code, r²SCAN single point (10 atoms, 128 k-points): 12 s on 4 vCPUs (Intel Xeon).", "Our DFT code, r²SCAN DFPT permittivity and Born charges with their ground state (10 atoms, 128 k-points, 200-point k-mesh for the field's response in a reduced basis, 1,296-point k-mesh for the sum of the electric susceptibility): 37 s on one H100 GPU.", "The learned potential PET-OMAD, relaxation, and quasi-harmonic phonons in supercells (10-atom unit cell): 37 s on 4 vCPUs (Intel Xeon).", "The learned potential PET-MAD, relaxation, and quasi-harmonic phonons in supercells (10-atom unit cell): 54 s on 4 vCPUs (Intel Xeon)."]}}